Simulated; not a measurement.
{"formula": "Sr2LaGaSe5", "space_group": "Cmc2_1", "property": "Bader charges", "method": {"name": "r²SCAN+rVV10, with Bader's analysis of the density", "program": "our DFT code", "known_error": "In our tests on over 100 crystals, our DFT code's and VASP's mean charges of an element differed by 0.01 e in the median, and by about 0.3 e at most, in perchlorates, where our DFT code's match a calculation with all the electrons."}, "notes": ["Sites are numbered by element in the order of the structure's list, and are given only where an element's atoms differ by 0.05 e or more.", "A Bader charge is not an oxidation state: in a salt it's usually smaller, and in an alloy it also counts how the atoms share the space.", "Our own script averages the atoms' charges, and gives any maximum of the density on a bond between two like atoms of a non-metal or metalloid to those atoms.", "The remaining notes are on the crystal's structure and ground state.", "The gap in r²SCAN+rVV10 is typically 20 to 30% too narrow, by our tests."], "values": {"mean_charges_e": {"Sr": 1.53, "La": 1.82, "Ga": 1.0, "Se": -1.18}, "charges_of_unlike_sites_e": {"Se1": -0.92, "Se2": -1.3, "Se3": -1.16, "Se4": -1.39, "Se5": -1.12}, "mean_basin_volumes_Å3": {"Sr": 19.6, "La": 21.6, "Ga": 14.7, "Se": 35.2}}, "structure": {"cell": {"a": 4.161, "b": 18.931, "c": 12.775}, "sites": [["Sr", "4a", 0, 0.1142, 0], ["Sr", "4a", 0, 0.1192, 0.3522], ["La", "4a", 0, 0.205, 0.6553], ["Ga", "4a", 0, 0.4447, 0.2569], ["Se", "4a", 0, 0.0381, 0.6506], ["Se", "4a", 0, 0.2962, 0.9948], ["Se", "4a", 0, 0.3224, 0.3229], ["Se", "4a", 0, 0.3576, 0.6741], ["Se", "4a", 0, 0.4963, 0.9186]], "relaxed_in": "r²SCAN+rVV10", "starting_structure": "a calculated one from the Alexandria database"}, "ground_state": {"method": "r²SCAN+rVV10", "program": "our DFT code", "energy_above_hull_meV_per_atom": 48, "magnetic_order": "none"}, "run_times": {"this_property": ["Our DFT code, r²SCAN+rVV10 single point with Bader charges (18 atoms, 80 k-points): 26 s on 16 vCPUs (AMD EPYC)."]}}